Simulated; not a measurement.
{"series": "A metal's adatom takes a ligand from the terrace and desorbs (the metal and its face: Mo on Mo(110); the element that it takes: Br; its other ligands, which are O atoms: 0; the atoms of that element on the cell's terrace: 4)", "what_changes": "the atoms of that element that it already has", "about": "These values are gathered from the members' own records, and the series may have further members that aren't given here. A pair of members is compared in the methods that have both. The methods disagree on it if two put it in opposite orders, each by more than any stated margin, and it's otherwise too close to tell if one is within that margin. Signs are counted likewise. A percentage is null where the mean size is within the margin. Agreement between methods doesn't show that they're right.", "quantities": [{"quantity": "the barrier to the ligand's uptake, from the lowest earlier minimum, in eV", "methods_and_checks": ["Plane-wave PAW DFT on slabs in the DFT code, with no zero-point terms. A learned potential proposed the structures, r²SCAN+rVV10 converged them, and any other method is a single point on those. This sort of step hasn't been checked against measurements. In a related check of 14 measured bonds of H, O, Cl and I atoms to metals, r²SCAN+rVV10 overbound by a mean 12% (28% in the four with a halogen), where RPBE erred by 5%. RPBE has no dispersion term, so can put a state that dispersion binds, as it does a large adsorbed molecule, far too high. The methods' agreement is therefore also counted without it. Each member's path starts from just one arrangement. So a difference of several tenths of an eV, or as much as a barrier itself, may only reflect the side from which the ligand comes, or a missed path."], "agreement": {"margin": 0.03, "all methods but RPBE": {"on_each_pair's_order": {"agree": 0, "disagree": 0, "too_close_to_tell": 1}}, "all methods": {"on_each_pair's_order": {"agree": 0, "disagree": 0, "too_close_to_tell": 1}}, "rev-vdW-DF2 against r²SCAN+rVV10": {"on_each_pair's_order": {"agree": 0, "disagree": 0, "too_close_to_tell": 1}, "mean_difference": -0.06, "mean_absolute_difference_as_percent_of_the_mean_size": 19.4}, "RPBE against r²SCAN+rVV10": {"on_each_pair's_order": {"agree": 0, "disagree": 0, "too_close_to_tell": 1}, "mean_difference": -0.105, "mean_absolute_difference_as_percent_of_the_mean_size": 33.9}}}, {"quantity": "the reaction energy of the ligand's uptake, to the lowest adsorbed product found, in eV"}, {"quantity": "the desorption energy of the lowest adsorbed product found, in eV"}, {"quantity": "the reaction energy, to the product in the gas, in eV", "methods_and_checks": ["Plane-wave PAW DFT on slabs in the DFT code, with no zero-point terms. A learned potential proposed the structures, r²SCAN+rVV10 converged them, and any other method is a single point on those. This sort of step hasn't been checked against measurements. In a related check of 14 measured bonds of H, O, Cl and I atoms to metals, r²SCAN+rVV10 overbound by a mean 12% (28% in the four with a halogen), where RPBE erred by 5%. RPBE has no dispersion term, so can put a state that dispersion binds, as it does a large adsorbed molecule, far too high. The methods' agreement is therefore also counted without it."], "agreement": {"margin": 0.03, "all methods but RPBE": {"on_each_pair's_order": {"agree": 1, "disagree": 1, "too_close_to_tell": 1}}, "all methods": {"on_each_pair's_order": {"agree": 0, "disagree": 2, "too_close_to_tell": 1}}, "rev-vdW-DF2 against r²SCAN+rVV10": {"on_each_pair's_order": {"agree": 1, "disagree": 1, "too_close_to_tell": 1}, "mean_difference": 0.0133, "mean_absolute_difference_as_percent_of_the_mean_size": 3.1}, "RPBE against r²SCAN+rVV10": {"on_each_pair's_order": {"agree": 0, "disagree": 2, "too_close_to_tell": 1}, "mean_difference": -2.16, "mean_absolute_difference_as_percent_of_the_mean_size": 34.7}}}]}